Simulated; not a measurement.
{"formula": "Ca3Ag2Br8", "space_group": "C2/m", "property": "band gap", "method": {"name": "HSE06, without phonons or spin–orbit coupling, but for the values that name the coupling", "program": "dft"}, "caution": "The crystal's structure or ground state is in some doubt; see the notes after the results.", "structure": {"cell": {"a": 13.45, "b": 8.57, "c": 7.399, "beta": 111.79}, "sites": [["Ag", "4i", 0.3815, 0, 0.9195], ["Ca", "2a", 0, 0, 0], ["Ca", "4h", 0, 0.2519, 0.5], ["Br", "4i", 0.1262, 0, 0.751], ["Br", "4i", 0.371, 0, 0.2683], ["Br", "8j", 0.1267, 0.2337, 0.2625]], "relaxed_in": "r²SCAN+rVV10", "starting_structure": "a calculated one from the Alexandria database"}, "values": {"band_gap_eV": 4.38, "gap_type": "direct", "valence_top_at": "Γ", "conduction_bottom_at": "Γ", "least_direct_gap_eV": 4.38, "band_gap_with_spin_orbit_eV": 4.32}, "ground_state": {"method": "r²SCAN+rVV10", "program": "dft", "energy_above_hull_meV_per_atom": 22, "band_gap_eV": 3.54, "magnetic_order": "none"}, "notes_on_the_results": {"notes": ["The gap with spin–orbit coupling is HSE06's, less the 0.06 eV that the coupling takes from the gap in r²SCAN on this structure.", "The remaining notes are on the crystal's structure and ground state.", "The crystal's strongest bonds, judged by their lengths, formed layers before its relaxation, and now form a three-dimensional network."], "on_the_method": {"known_error": "In our tests on ten ionic halides to which it gave 4 to 6 eV, HSE06 was 1.1 to 2.6 eV narrower than the measured band gap."}}, "run_times": {"this_property": ["HSE06 single point with band energies (13 atoms, 18 k-points, bands at 5 k-points): 20 s on 16 vCPUs (AMD EPYC).", "r²SCAN single point, 2 runs (13 atoms): 4 s (24 k-points) and 25 s (105 k-points) on 4 vCPUs (AMD EPYC).", "r²SCAN single point with band energies (13 atoms, 24 k-points, bands at 75 k-points): 11 s on 16 vCPUs (AMD EPYC).", "r²SCAN single point with band energies (13 atoms, 24 k-points, bands at 15 k-points): 17 s on 4 vCPUs (AMD EPYC).", "r²SCAN+SOC single point with band energies (13 atoms, 24 k-points, with a search for the band edges over many further k-points): 13 s on 16 vCPUs (AMD EPYC).", "Together these used 15 vCPU-minutes.", "Of these, the runs added for a study of the band edges with spin–orbit coupling (methods run: r²SCAN, r²SCAN+SOC) used 9.5 vCPU-minutes.", "A calculation may also rest on runs that weren't added for it."]}}